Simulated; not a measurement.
{"material": "amorphous Sb₂₈Ge₁₃Ga₆Te₅₃", "family": "selector and phase-change alloys", "design": {"base": "Te", "second": "Sb", "second_percent": 28, "third": "Ge", "third_percent": 13, "fourth": "Ga", "fourth_percent": 6}, "nominal_atomic_percent": {"Ga": 6.0, "Ge": 13.0, "Sb": 28.0, "Te": 53.0}, "method": "One cell of this glass, which learned potentials quenched from the melt and DFT then relaxed. One cell's values scatter about the glass's. The melts were cooled under a load, which was chosen to bring six trial glasses near their measured densities. So fast a quench leaves more disorder than a real glass has, and the composition may really crystallise or unmix. VASP then calculated the cells in r²SCAN+rVV10 at one k-point, without spin. A cell counts as relaxed if no force is over 0.15 eV/Å. A learned potential proposes how the ions follow a strain or a field, and directions in which it slides are pinned. That can leave one cell's modulus a fifth too high. The moduli are Voigt's averages, an upper bound. Neighbours are counted within 0.4 Å of the sum of their covalent radii but not across four-membered rings, and their means are over the atoms. The mean bond length averages each kind of bond's median. The formation energy is from the elements' crystals and molecules, whose runs had their own cutoff and k-meshes, with no correction. The electrons' responses are plain r²SCAN's. The spectrum is of independent electrons on a finer mesh, with the empty bands raised by HSE06's shift. Tauc's line is fitted where α is 100,000 to 400,000 per cm. The index is at 1550 nm, from that spectrum alone. The index leaves out the defects' absorption, below the Tauc gap or under 0.25 eV in r²SCAN. A nearly gapless cell's index can be a fifth from the others'.", "check_against_measurements": {"summary": "Against measurements on chalcogenide films and glasses, this method's mean error, and its root-mean-square error in a change, were: density 3% low and 4% (32 cases, and 1 with no value); Young's modulus 14% low and 20% (32 cases); index 7% high and 11% (18 cases); dielectric constant κ 4% high and 24% (8 cases, and 2 with no value); Tauc gap 22% low and 29% (27 cases). Over amorphous materials of all sorts, they were 1% high and 2% for 50 bond lengths, and 1% high and 13% for 53 coordination numbers. Between like materials the Tauc gap did no better than predicting no change. There were too few cases to judge dielectric constant κ. No formation energy or thermal conductivity was compared.", "properties": {"density": {"bar": "met", "least_change_taken_as_resolved": "10%"}, "Young's modulus": {"bar": "missed, with an error in a change of 20%, against a bar of 13% and 44% for predicting no change", "least_change_taken_as_resolved": "22%"}, "refractive index": {"bar": "missed, with an error in a change of 11%, against a bar of 3.5% and 22% for predicting no change", "least_change_taken_as_resolved": "13%"}, "mean bond length": {"bar": "missed, with an error in a change of 2.7% among films, against a bar of 2% and 22% for predicting no change", "least_change_taken_as_resolved": "4%"}, "mean coordination number": {"bar": "missed, with an error in a change of 13% (15% among films), against a bar of 10% and 69% for predicting no change", "least_change_taken_as_resolved": "17%"}}, "failed": {"Tauc gap, between like materials": "an error in a change of 29%, against a bar of 9% and 24% for predicting no change"}}, "atoms_in_the_cell": {"Ga": 6, "Ge": 13, "Sb": 28, "Te": 53}, "density_g_per_cm3": 5.794, "youngs_modulus_gpa": 31.896, "mean_coordination": 3.02, "mean_bond_length_angstrom": 2.853, "formation_energy_ev_per_atom": -0.033, "refractive_index": 5.577, "tauc_gap_ev": 0.432, "bulk_modulus_gpa": 23.716, "shear_modulus_gpa": 12.5, "hse06_gap_between_levels_at_gamma_ev": 0.755, "failures": ["It gave no response to a field. The electrons didn't reach self-consistency."], "structure_from_the_learned_potential": {"cubic_cell_side_angstrom": 14.803, "positions_angstrom": {"Ga": [[5.621, 1.192, 11.62], [13.699, 4.262, 3.478], [14.521, 12.249, 0.465], [12.881, 2.433, 11.126], [6.077, 5.92, 3.81], [10.408, 5.254, 9.999]], "Ge": [[3.37, 13.734, 2.556], [7.958, 11.18, 1.64], [11.716, 11.796, 7.464], [9.321, 1.987, 11.694], [3.951, 6.628, 2.765], [4.44, 11.996, 8.905], [10.977, 5.971, 12.339], [1.996, 6.016, 1.335], [8.213, 8.042, 13.833], [7.359, 8.007, 9.502], [9.992, 8.295, 7.345], [12.318, 5.379, 6.673], [6.237, 9.84, 3.014]], "Sb": [[2.358, 10.048, 2.971], [3.203, 7.796, 10.352], [14.703, 9.386, 7.087], [13.21, 6.405, 14.075], [13.376, 3.003, 7.432], [7.736, 13.643, 13.715], [0.372, 11.543, 4.583], [10.021, 3.18, 3.877], [7.933, 10.999, 6.551], [11.606, 7.247, 3.326], [0.14, 4.026, 13.667], [2.664, 14.335, 13.215], [7.951, 14.022, 9.062], [11.508, 9.697, 14.734], [3.381, 5.789, 7.098], [1.936, 0.089, 6.495], [7.354, 0.459, 3.4], [3.943, 3.126, 3.994], [2.523, 5.876, 13.507], [5.908, 2.507, 1.842], [11.779, 13.61, 2.577], [1.881, 2.583, 9.67], [12.191, 14.276, 13.347], [6.579, 4.875, 12.068], [10.004, 14.781, 7.041], [0.712, 12.791, 9.405], [1.758, 8.942, 13.752], [10.263, 12.351, 0.454]], "Te": [[7.118, 8.089, 4.772], [2.244, 11.419, 7.295], [11.52, 2.623, 13.349], [13.397, 11.615, 12.993], [3.268, 14.457, 9.274], [4.543, 0.499, 4.734], [10.305, 8.646, 12.17], [12.015, 7.008, 8.741], [12.782, 2.079, 4.784], [11.004, 2.7, 9.207], [6.084, 7.683, 11.928], [14.436, 8.061, 12.124], [1.615, 2.988, 6.379], [4.994, 4.887, 14.559], [3.974, 4.475, 9.624], [14.078, 14.393, 7.551], [8.889, 5.22, 13.76], [2.281, 11.815, 0.411], [11.73, 4.837, 1.795], [9.446, 12.841, 5.019], [9.491, 8.395, 1.675], [9.889, 14.166, 11.351], [6.054, 13.082, 6.955], [13.287, 10.946, 2.441], [0.178, 7.863, 1.577], [3.217, 2.269, 12.254], [4.815, 8.53, 1.188], [9.533, 10.947, 8.908], [11.743, 9.626, 5.762], [13.383, 10.552, 9.28], [7.123, 10.654, 13.996], [9.84, 1.091, 1.837], [7.3, 1.844, 13.598], [14.216, 6.271, 5.116], [14.29, 0.264, 11.499], [14.577, 4.42, 10.689], [4.94, 8.173, 8.074], [13.856, 0.011, 0.921], [5.714, 4.354, 5.891], [3.109, 0.998, 0.739], [7.788, 4.61, 2.333], [1.0, 7.19, 8.547], [6.698, 1.759, 9.321], [10.002, 6.002, 5.42], [0.86, 14.194, 3.764], [0.939, 3.668, 1.949], [4.498, 11.323, 4.354], [6.294, 13.372, 1.478], [8.391, 2.089, 6.052], [2.684, 7.732, 4.763], [2.724, 10.369, 11.346], [5.258, 13.414, 12.12], [7.941, 5.389, 9.116]]}}, "structure_relaxed_by_dft": {"cubic_cell_side_angstrom": 14.897, "positions_angstrom": {"Ga": [[5.654, 1.125, 11.704], [13.806, 4.093, 3.497], [14.841, 12.522, 0.51], [12.874, 2.375, 11.202], [6.164, 5.952, 3.993], [10.499, 5.406, 10.029]], "Ge": [[3.45, 13.861, 2.677], [8.135, 11.272, 1.983], [11.823, 11.819, 7.328], [9.225, 1.963, 11.739], [3.957, 6.59, 2.936], [4.441, 11.941, 8.982], [11.025, 6.163, 12.35], [1.917, 6.057, 1.544], [8.334, 8.191, 14.076], [7.399, 8.166, 9.617], [10.096, 8.288, 7.15], [12.37, 5.322, 6.694], [6.263, 9.819, 3.043]], "Sb": [[2.354, 10.074, 2.986], [3.325, 7.707, 10.541], [0.11, 9.407, 7.181], [13.238, 6.464, 14.111], [13.46, 2.915, 7.473], [7.726, 13.691, 13.918], [0.358, 11.617, 4.59], [10.035, 3.277, 3.821], [8.123, 11.108, 6.411], [12.052, 7.242, 3.273], [0.215, 4.127, 13.76], [2.77, 14.352, 13.43], [7.924, 14.041, 9.072], [11.705, 9.875, 14.731], [3.408, 5.824, 7.179], [1.823, 0.259, 6.464], [7.342, 0.506, 3.553], [4.008, 3.222, 4.127], [2.432, 6.108, 13.803], [5.94, 2.547, 1.931], [11.941, 13.883, 2.467], [1.68, 2.382, 9.948], [12.181, 14.307, 13.317], [6.593, 4.992, 12.043], [10.005, 0.081, 7.166], [0.648, 12.922, 9.449], [1.064, 9.503, 13.481], [10.451, 12.622, 0.329]], "Te": [[7.143, 8.146, 4.951], [2.198, 11.501, 7.328], [11.466, 2.249, 13.479], [14.015, 11.598, 13.087], [3.31, 14.403, 9.247], [4.568, 0.577, 4.913], [10.349, 8.833, 12.269], [12.121, 7.05, 8.672], [12.735, 2.019, 4.849], [10.984, 2.804, 9.347], [6.118, 7.798, 12.054], [14.351, 7.858, 11.875], [1.418, 3.108, 6.276], [4.818, 4.809, 14.507], [3.871, 4.4, 9.682], [14.065, 14.396, 7.498], [9.027, 5.109, 13.672], [2.515, 12.0, 0.527], [11.89, 4.794, 1.763], [9.654, 13.076, 5.069], [9.81, 8.536, 1.609], [9.8, 14.177, 11.431], [6.058, 13.026, 6.95], [13.432, 11.204, 2.381], [14.869, 7.848, 1.683], [3.279, 2.261, 12.309], [4.878, 8.415, 1.266], [9.607, 11.073, 8.821], [11.8, 9.661, 5.599], [13.491, 10.563, 9.242], [7.137, 10.692, 14.42], [9.77, 1.139, 1.868], [7.228, 1.813, 13.758], [14.279, 6.186, 5.081], [14.588, 0.388, 11.411], [14.628, 4.38, 10.809], [4.964, 8.199, 8.203], [13.973, 0.146, 0.712], [5.8, 4.363, 6.046], [3.181, 1.01, 0.796], [7.778, 4.736, 2.316], [1.089, 7.164, 8.643], [6.731, 1.712, 9.402], [10.147, 6.05, 5.373], [0.828, 14.285, 3.808], [0.994, 3.593, 1.977], [4.477, 11.342, 4.342], [6.35, 13.432, 1.6], [8.453, 2.181, 6.104], [2.746, 7.874, 4.883], [2.824, 10.389, 11.393], [5.353, 13.419, 12.217], [7.997, 5.543, 9.2]]}}, "run_times": ["melt and quench on a learned NEP in LAMMPS, and an anneal on PET-MAD-S 1.6, 6 runs (100 atoms): 979 to 1,253 s each on 4 vCPUs (AMD EPYC).", "r²SCAN+rVV10 relaxation in VASP, 6 runs (100 atoms): 703 to 1,104 s each on 16 vCPUs (AMD EPYC, Intel Xeon).", "r²SCAN response to a field in VASP, with no result, 3 runs: 97 to 16,607 s each on 16 vCPUs (AMD EPYC, Intel Xeon).", "r²SCAN+rVV10 elastic constants in VASP, 6 runs (100 atoms): 940 to 1,512 s each on 16 vCPUs (AMD EPYC).", "HSE06 levels in VASP, 4 runs (100 atoms): 191 to 266 s each on 16 vCPUs (AMD EPYC, Intel Xeon).", "r²SCAN optical spectrum in VASP, 4 runs (100 atoms): 439 to 749 s each on 16 vCPUs (AMD EPYC, Intel Xeon).", "r²SCAN response to a field in VASP (100 atoms): 4,481 s on 16 vCPUs (Intel Xeon)."]}